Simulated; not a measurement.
{"formula": "TlMgUBr6", "space_group": "P-31c", "property": "orbital make-up of the electronic states", "method": {"name": "r²SCAN+U (U = 1 eV on uranium), with Löwdin's projections of the states", "program": "dft", "known_error": "We haven't tested it with a U on an f shell, and without a U another choice of orbitals often changes a share by 10 to 60% of itself, and typically moves a centre by 0.1 eV, or by 0.3 for an early metal's d and 0.7 for a metal's p."}, "notes": ["The DFT code projects the states on free atoms' orbitals, made orthogonal by Löwdin's method, and our own script averages over energy, so counts and shares are approximate.", "A shell's centre is the mean energy of the middle 80% of its filled states, over all its element's atoms, and its marks are the means around their 10% and 90% points. Its count includes its share of the bonds, so a formally empty shell has one too.", "Energies are from the valence-band top, and states are counted down to −12 eV, or −17 for Tl 6s, Tl 6p, U 6d and Br 4p. A shell may have gaps between its marks, so its centre is a mean and needn't be a level. Weight in a distant band can pull a mark far out, and the centre too.", "The U lowers the filled states of the shell that it acts on and raises the empty ones, so these figures depend on its size.", "In reality the 5f states of U are much changed by spin–orbit coupling and by correlation, which are left out, so their figures are only a rough guide.", "The shares of the highest filled and the lowest empty state are means over any states that are degenerate with them. Those within 0.3 eV can differ, since a flatter band nearby can outweigh that state.", "The rest of the states lies in shells that aren't named, such as most elements' outer s, or in no orbital, as between the atoms. Most metals' empty p shells aren't projected on, so their neighbours' counts and shares take in part of that weight.", "The d shell of U is wide enough to take in part of the neighbours' states, so its weight in the filled states can be too high.", "These states are calculated without spin–orbit coupling, which would split Br 4p and Tl 6p.", "The remaining notes are on the crystal's structure and ground state.", "The ground state's moments on uranium are the spins alone, without the orbital moments that spin–orbit coupling brings. The real moments on uranium, and their order, may be quite different, or they may vanish.", "In our tests on UO₂, CeO₂ and CeF₃, the gap in r²SCAN+U was about 1 to 3 eV too narrow (against the measured gaps in Chen and Kaltsoyannis, J. Phys. Chem. C 126, 11426, 2022; Lukens et al., Chemical Science, 2023; and Itoh et al., Journal of Luminescence, 2009).", "With spin–orbit coupling a gap in r²SCAN+U is usually too narrow, so it needn't be nearer the real one than the gap without.", "r²SCAN+U can choose the wrong magnetic order, or give one to a crystal that really has none."], "caution": "The crystal's structure or ground state is in some doubt; see the notes after the results.", "structure": {"cell": {"a": 7.302, "c": 14.208}, "sites": [["Tl", "2b", 0, 0, 0], ["Mg", "2c", "1/3", "2/3", 0.25], ["U", "2d", "2/3", "1/3", 0.25], ["Br", "12i", 0.0241, 0.3803, 0.1379]], "relaxed_in": "r²SCAN+U (U = 1 eV on uranium)", "starting_structure": "a calculated one from the Alexandria database"}, "values": {"filled_shells": {"Tl 6s": {"electrons_per_atom": 2.0, "centre_eV": -5.03, "lower_mark_eV": -6.1, "upper_mark_eV": -2.2}, "Tl 6p": {"electrons_per_atom": 0.7, "centre_eV": null, "lower_mark_eV": null, "upper_mark_eV": -2.9}, "U 6d": {"electrons_per_atom": 1.7, "centre_eV": null, "lower_mark_eV": null, "upper_mark_eV": -2.9}, "U 5f": {"electrons_per_atom": 3.2, "centre_eV": -0.06, "lower_mark_eV": -1.7, "upper_mark_eV": 0.0}, "Br 4p": {"electrons_per_atom": 5.5, "centre_eV": -3.35, "lower_mark_eV": -4.6, "upper_mark_eV": -2.5}}, "shares_within_0.3_eV_of_the_valence_band_top_percent": {"U 5f": 95, "Br 4p": 4, "the rest": 1}, "shares_within_0.3_eV_of_the_conduction_band_bottom_percent": {"U 5f": 59, "U 6d": 23, "Tl 6p": 7, "Br 4p": 3, "the rest": 8}, "shares_of_the_highest_filled_state_percent": {"U 5f": 94, "Br 4p": 5}, "shares_of_the_lowest_empty_state_percent": {"U 6d": 48, "Tl 6p": 20, "the rest": 32}, "other_spins_edge_below_the_valence_band_top_eV": 1.78, "other_spins_edge_above_the_conduction_band_bottom_eV": 0.31, "top_and_bottom_have_opposite_spins": false}, "ground_state": {"method": "r²SCAN+U", "program": "dft", "energy_above_hull_meV_per_atom": 43, "magnetic_order": "ferromagnetic", "kind_of_order_is_decided_in_this_method": false}, "notes_on_the_results": {"notes": ["Part of Tl 6p lies far down, among the s bands, which pull its lower mark down to −15.5 eV, and can pull its centre too, which comes out at −5.67 eV, so neither is given as a value.", "Part of U 6d lies far down, among the s bands, which pull its lower mark down to −15.6 eV, and can pull its centre too, which comes out at −5.44 eV, so neither is given as a value.", "The remaining notes are on the crystal's structure and ground state.", "The magnetic order is undecided, since the lowest states are too close to rank with confidence. The spins lie 7.3 Å or more apart and hardly couple, so they would be paramagnetic at all but the lowest temperatures.", "The gap depends on the order: in r²SCAN+U and on the same k-points, another state, with opposed spins and no net moment, has a gap that is 0.09 eV wider.", "The electrons with a U may settle in several states, and this is the lowest that a search found in this cell."]}, "run_times": {"this_property": ["r²SCAN+U single point with density of states (18 atoms, 48 k-points, 324-point k-mesh for the density of states, spin-polarised): 72 s on 16 vCPUs (Intel Xeon)."]}}